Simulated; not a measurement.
{"formula": "LiAlSi", "space_group": "F-43m", "property": "effective masses", "method": {"name": "r²SCAN without spin–orbit coupling or phonons, as the bare bands' conductivity masses, averaged over each edge's carriers at 300 K", "program": "The DFT code and BoltzTraP2 26.3.1", "known_error": "In our tests against HSE06 with spin–orbit coupling, r²SCAN's mean masses were 8% off for the electrons of 12 semiconductors and 13% off for the holes of nine, which were mostly too light."}, "notes": ["The distance to the next band is the least at one k-point, among the states within 0.1 eV of the edge."], "caution": "The crystal's structure or ground state is in some doubt; see the notes after the results.", "structure": {"cell": {"a": 5.918}, "sites": [["Li", "4a", 0, 0, 0], ["Al", "4b", 0.5, 0.5, 0.5], ["Si", "4c", 0.25, 0.25, 0.25]], "relaxed_in": "r²SCAN", "starting_structure": "a measured one from the Crystallography Open Database"}, "values": {"electron_mass_mₑ": 0.27, "electron_density_of_states_mass_mₑ": 0.65, "effective_density_of_conduction_states_at_300_K_per_cm3": 1.3e+19, "conduction_bottom_at": "X", "distance_to_the_next_conduction_band_eV": 0.8, "hole_mass_mₑ": 0.25, "hole_density_of_states_mass_mₑ": 1.1, "effective_density_of_valence_states_at_300_K_per_cm3": 2.9e+19, "valence_top_at": "Γ", "distance_to_the_next_valence_band_eV": 0.0}, "ground_state": {"method": "r²SCAN", "program": "dft", "energy_above_hull_meV_per_atom": 0, "magnetic_order": "none"}, "notes_on_the_results": {"notes": ["Three bands meet at the valence top.", "The remaining notes are on the crystal's structure and ground state.", "In r²SCAN, a gap as narrow as this crystal's is often half the real one, or less."]}, "run_times": {"this_property": ["r²SCAN single point with band energies, 7 runs (3 atoms, 432 k-points): from 4 s (bands at 45 k-points) to 8 s (bands at 320 k-points) on 4 vCPUs, summing to 44 s.", "BoltzTraP2, band interpolation and Boltzmann transport (3 atoms, 4 bands, 615 irreducible k-points): 54 s on 4 vCPUs (AMD EPYC).", "Together these used 6.5 vCPU-minutes."]}}